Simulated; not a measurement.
{"formula": "CuC3NH4I", "space_group": "P-1", "property": "dielectric response", "method": {"name": "r²SCAN perturbation theory for the field, and r²SCAN+rVV10 finite displacements for the vibrations, at 0 K", "program": "dft", "known_error": "In our tests against measurements, in r²SCAN, electronic permittivities under 5, in transition metals' compounds, were typically 10% off (4 crystals), and static ones under 20 were 4% off (85, mostly measured at room temperature), but no tested crystal was molecular or hydrogen-bonded."}, "notes": ["Harmonic stretches of bonds to H lie several per cent above the real ones.", "In our tests on crystals that have gaps under 1.5 eV and no Pb or Bi, the electronic permittivity was up to 40% off.", "Our six compounds of Cu had electronic permittivities 15 to 38% too high.", "Any group that turns in the real crystal, and would add to the static permittivity, is held here in one orientation.", "The indices and the reflectance, at normal incidence, hold well below the gap and above the vibrations, and the polarisability is by Clausius and Mossotti's relation. A single permittivity is a mean over directions, and the single index and the reflectance follow from the mean electronic permittivity. The principal indices are listed lowest first, and the birefringence is their spread.", "Tensors have x along a and y in the plane of a and b, and a Born tensor is that of the atom at its site's listed position, with a row for each direction of the field. An element's sites are numbered in the structure's order.", "The listed frequencies are harmonic, at Γ and transverse, with each degenerate set given once. Stability away from Γ wasn't calculated.", "The values leave out spin–orbit coupling.", "The remaining notes are on the crystal's structure and ground state.", "Another structure of this formula may hold other molecules, as an isomer does, and then isn't a form of the same compound.", "r²SCAN binds monovalent Cu in halides too weakly against divalent Cu and the metal, by 0.3 to 0.5 eV for each Cu atom in our tests against measurement. So it makes the real CuCl, CuBr and CuI unstable, and halides with less Cu too stable.", "r²SCAN+rVV10 puts Cu's and Ag's filled d levels too high, so such a compound's gap is typically 0.6 to 1.1 eV too narrow, and can close."], "caution": "Some of these results are doubtful; see the notes after them.", "values": {"static_permittivity": 5.02, "electronic_permittivity": 4.21, "ionic_permittivity": 0.81, "refractive_index": 2.05, "principal_refractive_indices": [1.901, 2.0, 2.236], "birefringence": 0.335, "reflectance_below_the_gap": 0.119, "electronic_polarisability_Å3_per_formula_unit": 15.2, "static_permittivity_tensor": [[5.43, 0.65, -0.13], [0.65, 4.82, 0.39], [-0.13, 0.39, 4.81]], "electronic_permittivity_tensor": [[3.91, 0.32, 0.11], [0.32, 4.18, 0.55], [0.11, 0.55, 4.53]], "born_charges_e": [{"site": "N", "mean": -0.16, "tensor": [[-0.45, 0.21, 0.07], [0.1, -0.24, 0.25], [-0.15, 0.1, 0.21]]}, {"site": "H1", "mean": 0.14, "tensor": [[0.09, -0.1, -0.03], [-0.09, 0.18, 0.15], [-0.01, 0.06, 0.15]]}, {"site": "H2", "mean": 0.1, "tensor": [[-0.01, 0.04, 0], [0.02, -0.03, -0.01], [-0.03, 0.02, 0.33]]}, {"site": "H3", "mean": 0.09, "tensor": [[0.11, 0.01, -0.01], [-0.09, 0.07, 0.09], [-0.05, 0.15, 0.07]]}, {"site": "H4", "mean": 0.07, "tensor": [[0.08, 0.03, 0.07], [-0.07, 0.14, -0.05], [0.05, -0.15, -0.01]]}, {"site": "Cu", "mean": 0.69, "tensor": [[1.16, -0.11, -0.23], [-0.09, 0.72, -0.31], [-0.02, -0.2, 0.2]]}, {"site": "C1", "mean": -0.07, "tensor": [[-0.05, -0.32, -0.32], [-0.11, -0.35, -0.63], [0.06, 0.03, 0.18]]}, {"site": "C2", "mean": 0.27, "tensor": [[0.32, 0.44, 0.44], [0.24, 0.9, 0.5], [0.12, -0.06, -0.4]]}, {"site": "C3", "mean": -0.23, "tensor": [[-0.12, -0.24, -0.09], [0.03, -0.43, -0.15], [0, -0.09, -0.14]]}, {"site": "I", "mean": -0.89, "tensor": [[-1.15, 0.03, 0.09], [0.07, -0.95, 0.15], [0.03, 0.14, -0.59]]}], "infrared_active_frequencies_cm-1": [77, 86, 102, 120, 154, 187, 205, 230, 346, 443, 532, 768, 894, 994, 1055, 1083, 1250, 1276, 1353, 1393, 1454, 1478, 1512, 3008, 3075, 3105, 3161], "permittivity_that_each_adds": [0.44, 0.02, 0.07, 0.06, 0.12, 0.01, 0.02, 0.01, 0.0, 0.02, 0.0, 0.0, 0.0, 0.0, 0.0, 0.0, 0.0, 0.0, 0.0, 0.0, 0.01, 0.01, 0.01, 0.0, 0.0, 0.0, 0.0], "other_optical_frequencies_cm-1": [41, 63, 84, 105, 115, 124, 164, 173, 182, 216, 359, 451, 524, 698, 753, 888, 937, 1030, 1048, 1258, 1325, 1402, 1439, 1462, 1515, 1621, 3008, 3076, 3104, 3163], "highest_polar_longitudinal_frequency_cm-1": 3161}, "structure": {"cell": {"a": 4.204, "b": 7.983, "c": 8.173, "alpha": 111.43, "beta": 102.87, "gamma": 93.07}, "sites": [["N", "2i", 0.1155, 0.1502, 0.1651], ["H", "2i", 0.1502, -0.0078, 0.7299], ["H", "2i", 0.2705, 0.4176, 0.032], ["H", "2i", 0.3819, 0.6455, 0.8532], ["H", "2i", 0.5077, 0.2731, 0.9037], ["Cu", "2i", 0.2769, 0.3587, 0.404], ["C", "2i", 0.0817, 0.9958, 0.8513], ["C", "2i", 0.1998, 0.1461, 0.0137], ["C", "2i", 0.4131, 0.3055, 0.0239], ["I", "2i", 0.1716, 0.6832, 0.407]], "relaxed_in": "r²SCAN+rVV10", "starting_structure": "a measured one from the Crystallography Open Database"}, "ground_state": {"method": "r²SCAN+rVV10", "program": "dft", "energy_above_hull_meV_per_atom": 189, "magnetic_order": "none"}, "notes_on_the_results": {"notes": ["Light that passes straight through the layers has indices of 1.957 and 2.234, which differ by 0.277. The least direct gap is only 1.32 eV in r²SCAN+rVV10, whose gaps are usually too narrow, so the electronic permittivity and the figures that grow with it may be too large. In our tests r²SCAN's ε∞ was 7% above measurement in GaAs, but 29% in Cu₂O, whose band edge has d states.", "For a field straight across the layers the static permittivity is 4.46. Of the 0.81 that the ions add to the mean permittivity, 0.44 comes from the vibration at 77 cm⁻¹ (kinetic energy 39% I, 35% Cu and 18% C), 0.12 from that at 154 cm⁻¹ (64% Cu and 34% I) and 0.07 from that at 102 cm⁻¹ (38% Cu, 38% I and 16% C). The polar vibrations' mean frequency, weighted by what each adds and taken over inverse squares, is 92 cm⁻¹.", "The lowest optical vibration's kinetic energy is 66% I and 28% Cu, and the highest one's 92% H.", "The structure's symmetry forbids piezoelectricity.", "The remaining notes are on the crystal's structure and ground state.", "Its volume ends 6% smaller than in the measured structure from which it began. The calculation leaves out thermal and zero-point expansion.", "Another structure of this formula, a measured one (COD 7217320) in space group Pcca, lies 5 meV per atom below the crystal."]}, "run_times": {"this_property": ["r²SCAN+rVV10 finite-difference Γ-point phonons with their ground state (20 atoms, 112 k-points): 4.6 min on 16 vCPUs (AMD EPYC).", "r²SCAN DFPT permittivity and Born charges with their ground state (20 atoms, 112 k-points, further k-points of its own for the field's response): 46 s on 16 vCPUs (Intel Xeon).", "Together these used 86 vCPU-minutes."]}}